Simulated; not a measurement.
{"reaction": "[PtCl₃(OH)₃]²⁻ + Cl⁻ + H⁺ ⇌ [PtCl₄(OH)₂]²⁻ + H₂O", "what": "Exchange of hydroxide, oxide or water for Cl⁻, and a proton, to give Pt(IV) with 4 × chloride, at a net charge of −2", "ligand": {"name": "chloride", "as_a_neutral_molecule": "HCl", "SMILES_without_its_movable_protons,_and_with_its_donors_numbered": "[Cl-:1]"}, "about": "An equilibrium in water at 25 °C and infinite dilution, of the sort that decides what wet etches, cleans and polishes dissolve and keep in solution. A complex here has one central atom, and is given in its lowest form found, with whatever number of bound waters that has. Ions and ligands are crossed to fill series, so many of these species would really precipitate, polymerise or react further, or form too slowly to be seen, and none of that is considered.", "series": ["Exchange of hydroxide, oxide or water for Cl⁻, and a proton, to give M(IV) with 4 × chloride, at a net charge of −2", "Exchange of hydroxide, oxide or water for L, with a charge of −1, and a proton, to give Pt(IV) with 4 × L, at a net charge of −2", "Exchange of hydroxide, oxide or water for Cl⁻, and a proton, to give Pt(IV) with n × chloride, at a net charge of −2", "Exchange of hydroxide, oxide or water for Cl⁻, and a proton, to give Pt(IV) with 4 × chloride, at a net charge of q"], "method": {"solvent": "There are two models of the water, both inside a continuum. The fuller one gives each solute 12 explicit outer waters, beyond any that are bound to its centre. The other has no outer waters. The continuum has no hydrogen bonds, and hydrates small or highly charged ions too weakly, so without outer waters a reaction that neutralises charge is often too favourable by many powers of ten.", "structures": "The learned potential OrbMol-v2, with a cheap continuum and corrections from DFT, searched the number of bound waters, the donors, the protons' places, the shape and the conformation. The lowest forms were then relaxed in B3LYP-D4 by PySCF, in C-PCM water with SMD's radii, with def2-SVP on H to F, def2-TZVP on heavier atoms (less the main groups' f functions), and diffuse functions on N, chalcogens and halogens. They were ranked by their free energy in ωB97M-V, the main method, less 8 kJ/mol for each bound water, which is our estimate of its gain from outer waters. The lowest was given outer waters, as were any close second and any likely form with one or two more bound waters, which may last only among outer ones. The lowest of those was then taken, by that method and the potential's vibrations, or by DFT's own where those were in doubt. It's used in every method. The model with no outer waters uses the form from which that cluster was begun, which needn't be its own lowest. Except under its clusters, a species is described below as it is with no outer waters.", "outer_waters": "The learned potential searched about 250 arrangements of the outer waters on that form, and B3LYP-D4 relaxed the whole of the likeliest cluster in which the solute keeps its protons and ligands. Its vibrations are from one-sided differences of DFT's forces, less the potential's estimate of their anharmonic error. A solute X has the chemical potential of X(H₂O)₁₂, less that of (H₂O)₁₂ at a twelfth of the liquid's concentration. One minimum so stands for the liquid's many arrangements. Bound waters may come off as it relaxes, which leaves more than 12 outer ones, and those further ones are subtracted at water's own chemical potential. The solute's conformation isn't searched again among the waters, so it may keep an inner hydrogen bond that they would really open. A free ligand, or an ion with only water's ligands, usually has the mean of two or three independent searches. Any CCSD(T) value with outer waters is ωB97M-V's, plus what CCSD(T) changes in the reaction without them, in which each proton is for this counted as H₃O⁺ less H₂O. There is none if a species has another form among the waters.", "free_energies": "All methods share the terms for nuclear motion: a rigid rotor with B3LYP-D4's unscaled harmonic vibrations, from differences of its forces, with Grimme's free-rotor entropy for modes under about 100 cm⁻¹. Small imaginary wavenumbers, which waters' nearly free turns often give, count as real. The terms include the spin's multiplicity and the symmetry number, which for a complex and its clusters is that of its donors on the nearest ideal polyhedron, halved if it's chiral and its ligand isn't. A linear complex has the whole molecule's, if that is larger. Other forms, conformers and orbital degeneracy aren't counted. Solutes are at 1 mol/L, and water is the pure liquid.", "stand_ins": "So it searched again, with a closed-shell element standing in for the centre, for the forms and outer waters of [PtCl₃(OH)₃]²⁻, and for the forms and outer waters of [PtCl₄(OH)₂]²⁻. DFT relaxed both results with the real element, and the second was taken if it was clearly lower or a new form.", "energies": "Final energies are single points by PySCF, in the def2-TZVPD basis with density fitting, in SMD's continuum of water at 25 °C, with SMD18's radii for Br and I and at least 2 Å for each metal. Elements past Kr have def2's scalar-relativistic core potentials, and there is no other relativity, no spin–orbit coupling and no counterpoise correction. The second continuum is C-PCM, with 1.2 times the van der Waals radii (1.32 Å for H, and at least 2.4 Å for metals) and no surface tensions. The values in a vacuum are on the same structures. There most ions with two or more negative charges don't bind their last electrons, which only the basis holds in. CCSD(T) is a composite estimate of its basis limit in a vacuum, with ωB97M-V's solvation energy added: Hartree–Fock in quadruple zeta, MP2's correlation extrapolated from triple and quadruple zeta (both by PySCF), and Psi4's DLPNO-CCSD(T) less its local MP2 in triple zeta, with its normal cut-offs, but for a tight one on pairs and looser ones on triples. The bases are jun-cc-pV(n+d)Z for H, B to F and Al to Cl, cc-pwCVnZ for the d block, and aug-cc-pwCVnZ less its highest diffuse shell for the heavier p block, with core potentials from Cu on. The d block's outer cores and the heavier p block's d shells are correlated, and other cores are frozen. On 14 small reactions of ours, the local approximation was 0.014 eV (0.6% of their mean size) from canonical CCSD(T) on average, and at most 0.04 eV (3%), and bound every complex a little too weakly.", "water": "With outer waters, a water molecule's chemical potential is the step from (H₂O)₁₂ to (H₂O)₁₃, by the means of about 16 searches of each. Without them, it's that of one molecule in the continuum, at 55.34 mol/L.", "protons": "With outer waters, the proton's chemical potential is calculated, as the step from (H₂O)₁₂ to H⁺(H₂O)₁₂. Without them it isn't calculated: its hydration free energy is −1112.5 kJ/mol, which Tissandier and colleagues derived from measurements (as given by Kelly, Cramer and Truhlar, J. Phys. Chem. B 111, 408).", "properties": "Charges, spins and Wiberg's bond orders are of ωB97M-V's orbitals in SMD, in intrinsic atomic orbitals that are built on the free atoms' Hartree–Fock orbitals. The frontier levels are that calculation's too, where the lowest empty one is often a diffuse state, and the dipole is about the centre of mass.", "tests": "Of 464 species that were searched again with twice the starts, 13 came out over 14 kJ/mol lower with outer waters, which is 2.5 powers of ten in a constant, and 13 as much higher. The largest fall was 25 kJ/mol. Of 925 searches of outer waters on ions that had several, 1 ended over 25 kJ/mol above their middle one, or the lower of two. Such a stray is left out, but wouldn't be noticed in a complex with a ligand, which nearly always has only one. In 189 reactions with no outer waters, ωB97M-V/def2-QZVPPD was 2.9 kJ/mol from the main method on average (4.2% of their free energies' mean size). In 189 reactions with no outer waters, ωB97M-V by Psi4 was 0.9 kJ/mol from the main method on average (1.3% of their free energies' mean size).", "runs": "The runs below include those on rival forms, whose warnings needn't apply to the forms that are used."}, "results": [{"model": "with 12 outer waters", "equation": "[PtCl₃(OH)₃]²⁻ + Cl⁻ + H⁺ ⇌ [PtCl₄(OH)₂]²⁻ + H₂O", "known_error": "We found too few measured constants of this sort to check it. As a rough guide, this is the check of our binding constants. Against 553 binding constants that were measured, or follow from measured constants, ωB97M-V's values with 12 outer waters were 2.5 powers of ten off on average (50% of their mean size), with a mean error of +1.8.", "scatter": "Independent searches of one solute's outer waters scatter by about 6 kJ/mol, which here is a standard deviation of about 1.5 in the value.", "log₁₀ K of exchange": {"ωB97M-V": 6.2, "PBE0-D3(BJ)": 5.3, "r²SCAN-D4": 3.7, "CCSD(T)": 8.2}, "agreement": "The 4 methods agree in sign, and span 4.5, or 73% of ωB97M-V's value. They share the structures and the model of the water, whose errors aren't in that spread."}, {"model": "with no outer waters", "equation": "[PtCl₃(OH)₃]²⁻ + Cl⁻ + H⁺ ⇌ [PtCl₄(OH)₂]²⁻ + H₂O", "known_error": "We found too few measured constants of this sort to check it. As a rough guide, this is the check of our binding constants. Against 553 binding constants that were measured, or follow from measured constants, ωB97M-V's values with no outer waters were 9.3 powers of ten off on average (185% of their mean size), with a mean error of +9.3.", "log₁₀ K of exchange": {"ωB97M-V": 12.4, "PBE0-D3(BJ)": 15.8, "r²SCAN-D4": 14.0, "LC-ωPBE-D3(BJ)": 15.4, "CCSD(T)": 15.9}, "agreement": "The 5 methods agree in sign, and span 3.5, or 28% of ωB97M-V's value. They share the structures and the model of the water, whose errors aren't in that spread.", "in_another_continuum": {"ωB97M-V in C-PCM": 9.4}}], "free_energy's_parts_kJ_per_mol": {"ωB97M-V energy in a vacuum": -1497.5, "ωB97M-V SMD solvation": 274.8, "the protons' cited hydration": 1112.5, "B3LYP-D4 nuclear motion, with spin and symmetry": 39.7, "total with no outer waters": -70.5, "ωB97M-V change to the model with outer waters": 34.9, "total with 12 outer waters": -35.6}, "species": [{"species": "[PtCl₃(OH)₃]²⁻", "spin": "singlet", "spins_tried": ["singlet"], "coordination_number": 6, "shape": "octahedral", "opposite_each_other": ["Cl and OH", "Cl and OH", "Cl and OH"], "bonds_to_the_centre": [{"donor": "Cl", "B3LYP-D4_lengths_Å": [2.385, 2.385, 2.387], "ωB97M-V_bond_orders": [0.44, 0.45, 0.44]}, {"donor": "OH", "B3LYP-D4_lengths_Å": [2.013, 2.015, 2.017], "ωB97M-V_bond_orders": [0.48, 0.49, 0.48]}], "ωB97M-V_charges_e": {"Pt": 1.47, "Cl, on average": -0.6, "OH, on average": -0.56}, "most_positive_proton": {"on": "O", "ωB97M-V_charge_e": 0.373, "B3LYP-D4_bond_length_Å": 0.971}, "ωB97M-V_levels_eV": {"highest filled": -9.406, "lowest empty": 0.199}, "ωB97M-V_dipole_D": 3.44, "ωB97M-V_SMD_solvation_energy_kJ_per_mol": -782.0, "CCSD_T1_diagnostic": 0.0177, "B3LYP-D4_zero_point_energy_kJ_per_mol": 114.1, "symmetry_number": 3, "searched": {"relaxations by the learned potential": 704, "constitutions ranked by DFT": 14, "forms that DFT began to relax": 20}, "its_clusters_with_outer_waters": [{"hydrogen_bonds_given_to_the_outer_waters": 2, "hydrogen_bonds_taken_from_them": 7, "ωB97M-V_charge_on_them_e": -0.5, "B3LYP-D4_bonds_to_the_centre_Å": {"Cl": [2.357, 2.365, 2.374], "OH": [2.018, 2.024, 2.033]}, "ωB97M-V_chemical_potential_less_that_with_no_outer_waters_kJ_per_mol": -18.3}]}, {"species": "Cl⁻", "spin": "singlet", "ωB97M-V_most_negative_donor's_charge_e": -1.0, "ωB97M-V_levels_eV": {"highest filled": -8.9, "lowest empty": 2.17}, "ωB97M-V_dipole_D": 0.0, "ωB97M-V_SMD_solvation_energy_kJ_per_mol": -269.7, "CCSD_T1_diagnostic": 0.0066, "B3LYP-D4_zero_point_energy_kJ_per_mol": 0.0, "symmetry_number": 1, "its_clusters_with_outer_waters": [{"hydrogen_bonds_given_to_the_outer_waters": 0, "hydrogen_bonds_taken_from_them": 4, "ωB97M-V_charge_on_them_e": -0.25, "ωB97M-V_chemical_potential_less_that_with_no_outer_waters_kJ_per_mol": -32.2}, {"hydrogen_bonds_given_to_the_outer_waters": 0, "hydrogen_bonds_taken_from_them": 4, "ωB97M-V_charge_on_them_e": -0.27, "ωB97M-V_chemical_potential_less_that_with_no_outer_waters_kJ_per_mol": -30.5}, {"hydrogen_bonds_given_to_the_outer_waters": 0, "hydrogen_bonds_taken_from_them": 4, "ωB97M-V_charge_on_them_e": -0.26, "ωB97M-V_chemical_potential_less_that_with_no_outer_waters_kJ_per_mol": -31.9}]}, {"species": "[PtCl₄(OH)₂]²⁻", "spin": "singlet", "spins_tried": ["singlet"], "coordination_number": 6, "shape": "octahedral", "opposite_each_other": ["Cl and Cl", "Cl and OH", "Cl and OH"], "bonds_to_the_centre": [{"donor": "Cl", "B3LYP-D4_lengths_Å": [2.372, 2.373, 2.383, 2.383], "ωB97M-V_bond_orders": [0.47, 0.47, 0.44, 0.44]}, {"donor": "OH", "B3LYP-D4_lengths_Å": [2.019, 2.019], "ωB97M-V_bond_orders": [0.49, 0.49]}], "ωB97M-V_charges_e": {"Pt": 1.37, "Cl, on average": -0.56, "OH, on average": -0.56}, "most_positive_proton": {"on": "O", "ωB97M-V_charge_e": 0.373, "B3LYP-D4_bond_length_Å": 0.97}, "ωB97M-V_levels_eV": {"highest filled": -9.504, "lowest empty": -0.54}, "ωB97M-V_dipole_D": 1.76, "ωB97M-V_SMD_solvation_energy_kJ_per_mol": -746.1, "CCSD_T1_diagnostic": 0.017, "B3LYP-D4_zero_point_energy_kJ_per_mol": 81.1, "symmetry_number": 2, "searched": {"relaxations by the learned potential": 704, "constitutions ranked by DFT": 10, "forms that DFT began to relax": 17}, "B3LYP-D4_harmonic_wavenumbers_cm⁻¹": "94 120 128 138 148 151 157 193 230 232 244 292 294 294 306 527 532 977 980 3762 3763", "B3LYP-D4_atoms_Å": "Pt 0.000 0.000 0.000; Cl 1.798 1.397 -0.664; Cl -0.708 -0.184 -2.268; Cl -1.773 -1.421 0.685; Cl -1.342 1.916 0.453; O 0.680 0.049 1.901; O 1.181 -1.617 -0.254; H 0.204 0.786 2.316; H 1.055 -1.874 -1.182", "its_clusters_with_outer_waters": [{"hydrogen_bonds_given_to_the_outer_waters": 0, "hydrogen_bonds_taken_from_them": 8, "ωB97M-V_charge_on_them_e": -0.49, "B3LYP-D4_bonds_to_the_centre_Å": {"Cl": [2.356, 2.361, 2.368, 2.371], "OH": [2.023, 2.024]}, "ωB97M-V_chemical_potential_less_that_with_no_outer_waters_kJ_per_mol": -16.9}], "the_first_cluster's_B3LYP-D4_atoms_Å": "Pt 0.000 0.000 0.000; Cl 2.167 0.632 -0.675; Cl -0.052 -1.690 -1.648; Cl -2.141 -0.650 0.776; Cl -0.925 1.609 -1.476; O 0.034 1.367 1.490; O 0.853 -1.295 1.301; H 0.950 1.679 1.564; H 1.261 -1.994 0.765; O -3.666 2.196 1.654; H -2.896 2.810 1.737; H -3.247 1.321 1.558; O -4.542 -0.410 -1.518; H -4.501 0.568 -1.414; H -3.790 -0.712 -0.979; O -4.092 2.331 -1.086; H -4.067 2.354 -0.099; H -3.153 2.197 -1.314; O 0.408 4.044 4.013; H -0.254 3.943 3.289; H 0.064 3.486 4.747; O 2.358 0.041 3.231; H 1.966 -0.418 2.450; H 1.572 0.169 3.797; O -0.580 2.291 5.957; H 0.093 2.081 6.622; H -0.547 1.540 5.311; O -0.423 0.439 4.007; H -0.588 -0.525 3.911; H -0.326 0.776 3.078; O 0.005 5.194 0.003; H 0.861 4.704 0.116; H 0.192 6.097 0.299; O -0.568 -2.267 3.363; H -0.084 -1.971 2.544; H -1.459 -2.484 3.051; O 2.629 2.856 2.886; H 2.575 1.879 2.991; H 1.834 3.224 3.347; O -1.316 3.611 1.859; H -0.976 4.250 1.190; H -0.840 2.762 1.636; O 2.315 3.755 0.314; H 2.212 2.921 -0.180; H 2.444 3.450 1.249"}], "run_times": ["a search by a learned potential (OrbMol-v2, with a cheap continuum), with single points by B3LYP-D4 in C-PCM water in PySCF, 3 runs (3 to 13 atoms): 18 to 68 s each on 8 vCPUs (AMD EPYC, Intel Xeon).", "relaxation of the likeliest forms by B3LYP-D4 in C-PCM water, in PySCF, 5 runs (9 to 13 atoms): 88 to 823 s each on 8 vCPUs (AMD EPYC, Intel Xeon).", "a search by a learned potential (OrbMol-v2, with a cheap continuum), with single points and forces by B3LYP-D4 in C-PCM water in PySCF, 2 runs (12 to 13 atoms): 117 to 138 s each on 8 vCPUs (AMD EPYC).", "a search by a learned potential (OrbMol-v2, with a cheap continuum and a closed-shell stand-in for the centre), with single points and forces by B3LYP-D4 in C-PCM water in PySCF, 4 runs (9 to 13 atoms): 105 to 275 s each on 8 vCPUs (AMD EPYC).", "relaxation of the likeliest forms by B3LYP-D4 in C-PCM water, in PySCF (3 atoms): 17 s on 4 vCPUs (AMD EPYC).", "vibrations by B3LYP-D4 in C-PCM water, in PySCF (3 atoms): 5 s on 4 vCPUs (AMD EPYC).", "def2-TZVPD single points in PySCF, in four functionals in SMD water, and in ωB97M-V also in C-PCM and a vacuum, 10 runs (1 to 10 atoms): 9 to 379 s each on 4 vCPUs (AMD EPYC).", "vibrations by B3LYP-D4 in C-PCM water, in PySCF, 2 runs (9 to 10 atoms): 117 to 155 s each on 16 vCPUs (AMD EPYC).", "a search of outer waters by a learned potential (OrbMol-v2, with a cheap continuum), 5 runs (37 to 46 atoms): 419 to 970 s each on 32 vCPUs (AMD EPYC).", "relaxation with outer waters by B3LYP-D4 in C-PCM water, in PySCF, 7 runs (37 to 46 atoms): 310 to 1,029 s each on 16 vCPUs (AMD EPYC, Intel Xeon).", "a search of outer waters by a learned potential (OrbMol-v2, with a cheap continuum), with a closed-shell stand-in for the centre, 2 runs (45 to 46 atoms): 838 to 1,366 s each on 32 vCPUs (AMD EPYC).", "vibrations with outer waters by B3LYP-D4 in C-PCM water, in PySCF, 7 runs (37 to 46 atoms): 642 to 1,604 s each on 32 vCPUs (AMD EPYC, Intel Xeon).", "def2-TZVPD single points in PySCF, in three functionals in SMD water, 2 runs (45 to 46 atoms): 1,270 to 1,537 s each on 16 vCPUs (AMD EPYC).", "single point by B3LYP-D4 in C-PCM water, in PySCF (1 atoms): 11 s on 4 vCPUs (AMD EPYC).", "def2-TZVPD single points in PySCF, in three functionals in SMD water, 3 runs (37 atoms): 535 to 639 s each on 8 vCPUs (AMD EPYC, Intel Xeon)."]}